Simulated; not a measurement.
{"formula": "Au2ZnGa", "space_group": "P4/mmm", "property": "optical response and colour of a metal", "method": {"name": "r²SCAN", "program": "dft", "known_error": "In our tests on 21 metals, its reflectance near 633 nm missed the measured one by 4 percentage points in the median, but by 19 to 28 in copper, TiN and AuAl₂, and in an earlier test by 38 in VN."}, "notes": ["The spectrum is that of independent particles, without local fields or spin–orbit coupling. The free electrons' damping isn't calculated, but taken as 0.1 eV. The transitions between bands are smeared by 0.1 eV, and their lifetimes, which would smooth peaks and dips, are left out.", "A reflectance is a flat surface's at normal incidence, and the colour is that of its mirror reflection in daylight. They and ε are means over polarisations. The film is free-standing and has that mean ε, and the sunlight is AM1.5G. The sphere is far smaller than the wavelength, and a value for a range is a mean over photon energy.", "r²SCAN puts the filled d bands of Au too high, so any transitions from them begin too low, in a true metal by some tenths of an eV.", "The lowest plasmon is taken as the first energy at which ε₁ rises through zero with an ε₂ under 2, or under 5 if that zero is sharp. The strongest peak of energy loss can lie far higher. Over 8 eV ε₁ often grazes zero, so the plasmon can be many eV wide, and another zero could have counted. Its energy hasn't been tested against measurement."], "caution": "The crystal's structure or ground state is in some doubt; see the notes after the results.", "structure": {"cell": {"a": 3.388, "c": 5.743}, "sites": [["Au", "2g", 0, 0, 0.2446], ["Zn", "1c", 0.5, 0.5, 0], ["Ga", "1d", 0.5, 0.5, 0.5]], "relaxed_in": "r²SCAN", "starting_structure": "a calculated one from the Alexandria database"}, "values": {"unscreened_plasma_energy_of_free_electrons_eV": 7.97, "least_unscreened_plasma_energy_over_polarisations_eV": 7.34, "polarisation_of_plasmon_and_onset": "across c", "lowest_plasmon_eV": 11.04, "interband_onset_eV": null, "reflectance_percent": {"450 nm": 73, "550 nm": 76, "633 nm": 78, "650 nm": 78}, "permittivity_at_633_nm": {"ε1": -23, "ε2": 18}, "interband_ε2": {"0.5 eV": 99, "0.75 eV": 68, "1 eV": 65, "1.25 eV": 34, "1.5 eV": 23, "2 eV": 17, "3 eV": 8.7, "5 eV": 4.1}, "plasmonic_quality_−ε1/ε2_at_633_nm": 1.3, "colour_CIELAB": {"L*": 90, "a*": 0, "b*": 3, "C*": 3}, "sunlight_absorbed_by_an_opaque_piece_percent": 20, "daylight_through_a_10_nm_film_percent": 21, "width_of_hyperbolic_range_eV": 0.0, "absorption_of_a_small_sphere_in_water_um2_per_um3": {"400 to 700 nm": 12, "700 to 1350 nm": 2.1}, "mean_interband_ε2_from_800_to_2500_nm": 54}, "ground_state": {"method": "r²SCAN", "program": "dft", "energy_above_hull_meV_per_atom": 109, "magnetic_order": "none"}, "notes_on_the_results": {"notes": ["The free electrons' plasma energy is 7.97 eV (8.3 across c and 7.3 along c). The plasmon is given for light polarised across c, where the crystal conducts best. With the transitions between bands, the lowest plasmon lies at 11.04 eV, where that polarisation's ε₁ rises through zero and ε₂, with the free electrons' part, is 1.8.", "Up to 8 eV, the mean ε₂ of the transitions between bands has a local peak of 108 at 0.4 eV. For light polarised across c, the ε₂ of the transitions between bands is already over 1 at 0.3 eV, the lowest energy that is looked at, so no onset is given. A clear window, in which it stays under 1 just above the plasmon, is looked for only where the plasmon lies under 5 eV.", "At 633 nm, by axis, ε is −28 + 17i across c and −12 + 19i along c. Depending on the polarisation, it reflects 83% across c and 68% along c, a contrast of 15 points.", "The absorption of a small sphere of it in water has no strong, clear peak between 0.5 and 5 eV, but rises to 116 μm² per μm³ by 5 eV. The sphere's plasmon needs ε₁ near −3.5 and a small ε₂.", "The remaining notes are on the crystal's structure and ground state.", "The crystal's relaxation moved far from the starting structure.", "Another structure of this formula, one built by analogy with a form of MgAu₂Ga, in space group P6_3/mmc, lies 22 meV per atom below the crystal."]}, "run_times": {"this_property": ["r²SCAN single point with independent-particle optics (4 atoms, 968 k-points, 484-point k-mesh for the optics, 54 bands, k·p interpolation between the k-points): 42 s on 4 vCPUs (Intel Xeon)."]}}